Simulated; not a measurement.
{"formula": "Ti3Sn", "space_group": "Pm-3m", "property": "magnetocrystalline anisotropy and orbital moments", "method": {"name": "r²SCAN with spin–orbit coupling, by second variation with a local stand-in for r²SCAN's exchange–correlation kernel in the spins' response", "program": "dft", "known_error": "We haven't tested its orbital moments against measurements."}, "notes": ["Orbital moments are means over a site's atoms, within atomic spheres, in second variation, and positive where parallel to the atom's spin.", "The finest k-mesh has 500 points, with 53 empty bands and a smearing of 0.1 eV.", "The remaining notes are on the crystal's structure and ground state.", "A real form can lie above another if it is made at high pressure or temperature. DFT can also misrank two forms, as r²SCAN puts rutile above anatase, and hcp Co above bcc.", "r²SCAN can give a metal moments that are too large, or that the real one lacks, and can choose the wrong order."], "caution": "The crystal's structure or ground state is in some doubt; see the notes after the results.", "structure": {"cell": {"a": 4.192}, "sites": [["Ti", "3c", 0, 0.5, 0.5], ["Sn", "1a", 0, 0, 0]], "relaxed_in": "r²SCAN", "starting_structure": "a calculated one from the Materials Project"}, "values": {"anisotropy_constant_MJ_per_m3": null, "spin_magnetisation_T": 0.63, "orbital_moments_μB": {"spins along a": {"Ti": -0.014, "Sn": -0.002}}}, "ground_state": {"method": "r²SCAN", "program": "dft", "energy_above_hull_meV_per_atom": 41, "magnetic_order": "ferromagnetic"}, "notes_on_the_results": {"notes": ["Spin–orbit coupling is added to the collinear state by second variation. In r²SCAN the spin moments within atomic spheres are Ti 1.06, Sn −0.05 μB.", "The crystal and its order are cubic, so to second order in the coupling no direction is favoured. The fourth-order constant that is left isn't calculated. In a metal it is usually some hundredths of a MJ/m³, but can be much more where an atom has a large orbital moment.", "The remaining notes are on the crystal's structure and ground state.", "The crystal lies 41 meV per atom above another structure of this formula, one built by analogy in space group Pm-3n."]}, "run_times": {"this_property": ["r²SCAN single point with force-theorem magnetic anisotropy (4 atoms, 500 k-points, spin-polarised): 17 s on 4 vCPUs (Intel Xeon)."]}}